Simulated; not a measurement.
{"formula": "SrTiO3", "space_group": "I4/mcm", "property": "surface energy and band edges", "of": {"face": "(0 0 1)", "terminations": ["SrO, with TiO2 at 1.96 Å beneath it as cut", "TiO2, with SrO at 1.96 Å beneath it as cut"]}, "method": {"name": "r²SCAN on a slab, with HSE06 for the band edges that are marked so", "program": "dft", "known_error": "In our tests on ten faces, ionisation energies were on average 0.4 eV off in HSE06 and 0.8 in r²SCAN, and up to 1.1 and 1.7 too low (MgO), and seven faces' affinities 0.3 and 0.4 eV off on average, and up to 0.9 and 1.2; the surface energy is untested."}, "notes": ["The band edges are the crystal's own, and leave out the face's states in the gap, which either side may hold.", "The cut breaks 26.3 Sr–O (2.67 to 2.86 Å) and 6.6 Ti–O (1.96 Å) bonds per nm², for the two new faces together.", "The slab's two sides differ, so its energy and stress are their means, and any pair of numbers is in the order of the terminations.", "The slab is bare and stoichiometric. A learned potential (PET-OMat) chose its cut and starting positions, from which r²SCAN relaxed it, with its middle held. A reconstruction may have been missed.", "The remaining notes are on the crystal's structure and ground state.", "The gap in r²SCAN is typically 20 to 30% too narrow, by our tests."], "structure": {"cell": {"a": 5.518, "c": 7.827}, "sites": [["Sr", "4b", 0, 0.5, 0.25], ["Ti", "4c", 0, 0, 0], ["O", "4a", 0, 0, 0.25], ["O", "8h", 0.2333, 0.7333, 0]], "relaxed_in": "r²SCAN", "starting_structure": "a calculated one from the Open Quantum Materials Database", "slab": {"atoms": 50, "thickness_A": 19.6, "surface_cell": {"a": 5.52, "b": 5.52, "gamma": 90.0}}}, "values": {"mean_surface_energy_J_per_m2": 1.25, "ionisation_energy_eV": [3.77, 6.64], "electron_affinity_eV": [1.46, 4.33], "ionisation_energy_hse06_eV": [4.44, 7.27], "electron_affinity_hse06_eV": [1.06, 3.88], "filled_surface_states_above_valence_top_eV": 1.11, "empty_surface_states_below_conduction_bottom_eV": 0.2, "mean_tensile_surface_stress_averaged_over_directions_N_per_m": 1.8, "outer_atoms_move_out_from_slab_middle_A": [{"Sr": -0.2, "O": 0.0}, {"O": -0.03, "Ti": -0.12}]}, "measured": ["Measured on SrTiO3 (Pm-3m): electron affinity 3.9 eV.", "Measured on SrTiO3 (perovskite, Pm-3m): electron affinity 4.1 eV.", "Measured on SrTiO3 (perovskite, Pm-3m): electron affinity 4.1 eV (single crystal).", "Measured on SrTiO3 (cubic perovskite, Pm-3m): ionisation energy 7.5 eV ((001) face, photoelectron spectroscopy)."], "ground_state": {"method": "r²SCAN", "program": "dft", "energy_above_hull_meV_per_atom": 0, "magnetic_order": "none"}, "notes_on_the_results": {"notes": ["The remaining notes are on the crystal's structure and ground state.", "The crystal's relaxation began in space group Cmcm with 20 atoms in the primitive cell, and ended within 0.03 Å of the higher symmetry of space group I4/mcm."]}, "run_times": {"this_property": ["The learned potential PET-OMat, first guess at the structure, which DFT may not use (10 atoms): 10 s on 4 vCPUs (AMD EPYC).", "The learned potential PET-OMat, screening and relaxations of candidate slabs, 3 runs (at most 128 atoms): from 46 s (1 face) to 16 min (12 faces) on 16 vCPUs (AMD EPYC), summing to 19 min.", "r²SCAN relaxation in a fixed cell, 5 runs (cell with vacuum): from 18 s (40 atoms, 9 k-points, 7 steps) to 1.9 min (100 atoms, 6 k-points, 11 steps) on 16 vCPUs (AMD EPYC), summing to 4.0 min.", "r²SCAN relaxation in a fixed cell (30 atoms, 9 k-points, cell with vacuum, 5 steps): 30 s on 4 vCPUs (AMD EPYC).", "r²SCAN single point, 9 runs: from 7 s (10 atoms, 108 k-points) to 47 s (50 atoms, 16 k-points, cell with vacuum) on 4 vCPUs (AMD EPYC), summing to 3.7 min.", "r²SCAN single point, 5 runs (cell with vacuum): from 26 s (50 atoms, 36 k-points) to 91 s (100 atoms, 12 k-points) on 16 vCPUs (AMD EPYC), summing to 3.5 min.", "r²SCAN single point with band energies, 3 runs (cell with vacuum): from 41 s (60 atoms, 12 k-points, bands at 22 k-points) to 4.7 min (100 atoms, 12 k-points, bands at 18 k-points) on 16 vCPUs (AMD EPYC), summing to 6.2 min.", "r²SCAN single point with band energies (10 atoms, 75 k-points, bands at 1 k-point): 6 s on 4 vCPUs (AMD EPYC).", "HSE06 single point with band energies (10 atoms, 75 k-points, bands at 3 k-points): 13 s on 16 vCPUs (AMD EPYC).", "HSE06 single point, 3 runs (cell with vacuum): from 2.0 min (30 atoms, 9 k-points) to 46 min (60 atoms, 6 k-points) on 16 vCPUs (AMD EPYC), summing to 51 min.", "Together these used 23 vCPU-hours.", "These runs were for 3 cuts of its faces together."]}}